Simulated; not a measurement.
{"series": "Exchange of hydroxide, oxide or water for C₃H₄O₄, to give Ta(V) with 2 × malonate, at a net charge of q", "what_changes": "the net charge q, by protons", "about": "These values are gathered from the members' own records, and the series may have further members that aren't given here. A pair of members is compared in the methods that have both. The methods disagree on it if two put it in opposite orders, each by more than any stated margin, and it's otherwise too close to tell if one is within that margin. Signs are counted likewise. A percentage is null where the mean size is within the margin. Agreement between methods doesn't show that they're right.", "quantities": [{"quantity": "log₁₀ K of exchange, with 12 outer waters", "methods_and_checks": ["Single points in def2-TZVPD and SMD water, with any CCSD(T) in a local approximation (DLPNO) and near its basis limit, on B3LYP-D4's structures and vibrations of the lowest forms that a learned potential proposed, at 25 °C. Any CCSD(T) has ωB97M-V's outer waters. All methods share their arrangements, which scatter by about 6 kJ/mol a solute, so small differences between members may be chance. We found too few measured constants of this sort to check it. As a rough guide, this is the check of our binding constants. Against 553 binding constants that were measured, or follow from measured constants, ωB97M-V's values with 12 outer waters were 2.5 powers of ten off on average (50% of their mean size), with a mean error of +1.8."], "members": [{"member": "q = 0", "note": "[Ta(C₃H₂O₄)(OH)₃(H₂O)] + C₃H₄O₄ ⇌ [Ta(C₃H₂O₄)(C₃H₃O₄)(OH)₂(H₂O)] + H₂O.", "ωB97M-V": -1.0, "PBE0-D3(BJ)": -1.1, "r²SCAN-D4": -1.7}, {"member": "q = −1", "note": "[TaO(C₃H₂O₄)(OH)₂(H₂O)]⁻ + C₃H₄O₄ ⇌ [Ta(C₃H₂O₄)(C₃H₃O₄)(OH)₃]⁻ + H₂O.", "ωB97M-V": 2.7, "PBE0-D3(BJ)": 2.7, "r²SCAN-D4": 2.1}], "agreement": {"margin": 0.5, "all methods": {"on_each_member's_sign": {"agree": 2, "disagree": 0}, "on_each_pair's_order": {"agree": 1, "disagree": 0}}, "PBE0-D3(BJ) against ωB97M-V": {"on_each_member's_sign": {"agree": 2, "disagree": 0}, "on_each_pair's_order": {"agree": 1, "disagree": 0}, "mean_difference": -0.05, "mean_absolute_difference_as_percent_of_the_mean_size": 2.7, "mean_absolute_difference_in_changes_between_members_as_percent_of_their_mean_size": 2.7}, "r²SCAN-D4 against ωB97M-V": {"on_each_member's_sign": {"agree": 2, "disagree": 0}, "on_each_pair's_order": {"agree": 1, "disagree": 0}, "mean_difference": -0.65, "mean_absolute_difference_as_percent_of_the_mean_size": 35.1, "mean_absolute_difference_in_changes_between_members_as_percent_of_their_mean_size": 2.7}}}, {"quantity": "log₁₀ K of exchange, with no outer waters", "methods_and_checks": ["Single points in def2-TZVPD and SMD water, with any CCSD(T) in a local approximation (DLPNO) and near its basis limit, on B3LYP-D4's structures and vibrations of the lowest forms that a learned potential proposed, at 25 °C. Each species' form was chosen by ωB97M-V, allowing for outer waters, and so needn't be its lowest without them, or in another method. We found too few measured constants of this sort to check it. As a rough guide, this is the check of our binding constants. Against 553 binding constants that were measured, or follow from measured constants, ωB97M-V's values with no outer waters were 9.3 powers of ten off on average (185% of their mean size), with a mean error of +9.3."], "members": [{"member": "q = 0", "note": "[Ta(C₃H₂O₄)(OH)₃(H₂O)] + C₃H₄O₄ ⇌ [Ta(C₃H₂O₄)(C₃H₃O₄)(OH)₂(H₂O)] + H₂O.", "ωB97M-V": -2.9, "PBE0-D3(BJ)": -3.1, "r²SCAN-D4": -2.8, "LC-ωPBE-D3(BJ)": -3.3}, {"member": "q = −1", "note": "[TaO(C₃H₂O₄)(OH)₂(H₂O)]⁻ + C₃H₄O₄ ⇌ [Ta(C₃H₂O₄)(C₃H₃O₄)(OH)₃]⁻ + H₂O.", "ωB97M-V": 3.7, "PBE0-D3(BJ)": 5.0, "r²SCAN-D4": 5.3, "LC-ωPBE-D3(BJ)": 4.7}], "agreement": {"margin": 0.5, "all methods": {"on_each_member's_sign": {"agree": 2, "disagree": 0}, "on_each_pair's_order": {"agree": 1, "disagree": 0}}, "PBE0-D3(BJ) against ωB97M-V": {"on_each_member's_sign": {"agree": 2, "disagree": 0}, "on_each_pair's_order": {"agree": 1, "disagree": 0}, "mean_difference": 0.55, "mean_absolute_difference_as_percent_of_the_mean_size": 22.7, "mean_absolute_difference_in_changes_between_members_as_percent_of_their_mean_size": 22.7}, "r²SCAN-D4 against ωB97M-V": {"on_each_member's_sign": {"agree": 2, "disagree": 0}, "on_each_pair's_order": {"agree": 1, "disagree": 0}, "mean_difference": 0.85, "mean_absolute_difference_as_percent_of_the_mean_size": 25.8, "mean_absolute_difference_in_changes_between_members_as_percent_of_their_mean_size": 22.7}, "LC-ωPBE-D3(BJ) against ωB97M-V": {"on_each_member's_sign": {"agree": 2, "disagree": 0}, "on_each_pair's_order": {"agree": 1, "disagree": 0}, "mean_difference": 0.3, "mean_absolute_difference_as_percent_of_the_mean_size": 21.2, "mean_absolute_difference_in_changes_between_members_as_percent_of_their_mean_size": 21.2}}}, {"quantity": "the product's shortest bond from the centre to that ligand, in Å", "methods_and_checks": ["B3LYP-D4 in C-PCM water, with no outer waters. Each species' form was chosen by ωB97M-V, allowing for outer waters, and so needn't be its lowest without them, or in another method."], "members": [{"member": "q = 0", "note": "In [Ta(C₃H₂O₄)(C₃H₃O₄)(OH)₂(H₂O)].", "B3LYP-D4": 1.999}, {"member": "q = −1", "note": "In [Ta(C₃H₂O₄)(C₃H₃O₄)(OH)₃]⁻.", "B3LYP-D4": 2.048}]}]}